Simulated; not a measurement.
{"formula": "InHfIrO6", "space_group": "P4_2nm", "property": "refractive index and optical absorption", "method": {"name": "r²SCAN by independent particles, moved to HSE06's gap, without excitons, local fields, phonons or spin–orbit coupling", "program": "dft", "known_error": "We have no test on magnets, and in our tests on 54 other crystals with direct gaps over 1.2 eV, it missed the refractive index measured below the gap by 3% on average."}, "notes": ["Spin–orbit coupling, which is left out, may change the gap and this spectrum.", "The onsets share the error of HSE06's gap. In our one test on a magnet of a 4d or 5d metal HSE06's gap was about 2 eV wider than the measured one, and in 44 magnetic insulators of 3d metals it missed by 0.7 eV on average.", "The remaining notes are on the crystal's structure and ground state.", "The magnetic orders were compared without spin–orbit coupling, which is strong on Ir, and can change which is lowest.", "r²SCAN can choose the wrong magnetic order, or give one to a crystal that really has none."], "caution": "Some of these results are doubtful; see the notes after them.", "structure": {"cell": {"a": 4.748, "c": 9.675}, "sites": [["In", "2a", 0, 0, 0], ["Hf", "2a", 0, 0, 0.334], ["Ir", "2a", 0, 0, 0.6665], ["O", "4c", 0.1851, 0.1851, 0.5052], ["O", "4c", 0.1928, 0.1928, 0.8207], ["O", "4c", 0.2137, 0.2137, 0.173]], "relaxed_in": "r²SCAN", "starting_structure": "a calculated one from the Alexandria database"}, "values": {"refractive_index_at_long_wavelengths": 2.47, "electronic_permittivity": 6.09, "refractive_index_at_589_nm": 2.9, "refractive_index_at_589_nm_by_polarisation": {"across c": 3.02, "along c": 2.65}, "birefringence_at_long_wavelengths": 0.015, "birefringence_at_589_nm": 0.375, "abbe_number": null, "onset_of_direct_absorption_at_1_per_μm_eV": 1.86, "onset_above_band_gap_eV": 0.06, "onset_of_direct_absorption_at_10_per_μm_eV": 2.24, "direct_absorption_at_589_nm_per_μm": 4.2, "efficiency_of_an_ideal_solar_cell_0.5_μm_thick_by_direct_absorption_percent": 24.8}, "ground_state": {"method": "r²SCAN", "program": "dft", "energy_above_hull_meV_per_atom": 71, "magnetic_order": "antiferromagnetic"}, "notes_on_the_results": {"notes": ["Every transition is moved up by 1.22 eV, which makes the least direct gap 1.86 eV, as in HSE06. The band gap in HSE06 is 1.80 eV, and without phonons nothing is absorbed between the two.", "The transition across r²SCAN's least direct gap is weak: its Kane energy 2|p|²/m is 0.02 eV, as a mean over polarisations (0.01 across c and 0.03 along c). That is summed over the 2 transitions within about 0.03 eV of the lowest. No transition at that point up to 3.0 eV higher has a mean Kane energy of 1 eV.", "Up to 9 eV, the mean ε₂, smoothed by 0.1 eV, has peaks of 5.0 at 2.5 eV, 7.6 at 3.8 eV, 2.4 at 5.2 eV and 7.5 at 8.5 eV.", "Light of 589 nm lies above the direct gap, so the index there is the real part of a complex one, which we haven't tested and which can change fast with the wavelength. The mean index doesn't rise from 656 nm to 486, where it is 2.94 and 2.71, so it has no Abbe number.", "Sunlight (AM1.5G) offers 19.7 mA/cm² above the band gap of 1.80 eV, of which a film 500 nm thick on a mirror, with no reflection at its front, absorbs 18.0 by direct transitions. With only the radiative loss of a perfect absorber with that gap, a film's efficiency would be 24.8%. That is as uncertain as the absorption near the edge.", "The shift exceeds the gap that it corrects, so the strength of the absorption near the edge is uncertain. Where that absorption is strong, the index is uncertain too, even at long wavelengths. In a magnet one shift for all transitions is crude, and those within an ion's own shell, which colour many such crystals, are missing. If p, d or f levels of Ir form a band edge, spin–orbit coupling mixes them, which can brighten a weak or forbidden transition, though not one that parity forbids.", "HSE06 can hold up moments and open a false gap in a compound of a 4d or 5d metal that is really a metal, as many ruthenates and molybdates are.", "The remaining notes are on the crystal's structure and ground state.", "Without a U, the gap in r²SCAN of a compound with moments on an open d shell can be several times too narrow.", "By the formula's charges, its Ir has four 5d electrons, and in an octahedron spin–orbit coupling usually leaves such an ion with no moment (J = 0). So the real crystal may well have no moments on Ir, and no order of them. In our tests K₂OsBr₆ and Ba₂YIrO₆ kept their moments even with the coupling, though both are really non-magnetic (Warzanowski et al., doi:10.1103/PhysRevB.108.125120, 2023; and Hammerath et al., arXiv:1707.06027, 2017)."]}, "run_times": {"this_property": ["HSE06 single point with band energies (36 atoms, 3×3×3 k-mesh, bands at 6 k-points, spin-polarised): 99 s on 32 vCPUs (AMD EPYC).", "r²SCAN single point with independent-particle optics (36 atoms, 100 k-points, 50-point k-mesh for the optics, 322 bands, k·p interpolation between the k-points, spin-polarised): 2.2 min on 16 vCPUs (AMD EPYC).", "r²SCAN single point with independent-particle optics (36 atoms, 100 k-points, 1 k-point for the optics, 85 empty bands, spin-polarised): 98 s on 16 vCPUs (AMD EPYC).", "Together these used 1.9 vCPU-hours."]}}